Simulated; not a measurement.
{"series": "Selective deposition: a molecule's loss from a layer of PhSH [benzenethiol] on each surface, by heat", "what_changes": "the surface", "about": "These values are gathered from the members' own records, and the series may have further members that aren't given here. A pair of members is compared in the methods that have both. The methods disagree on it if two put it in opposite orders, each by more than any stated margin, and it's otherwise too close to tell if one is within that margin. Signs are counted likewise. A percentage is null where the mean size is within the margin. Agreement between methods doesn't show that they're right.", "quantities": [{"quantity": "the energy of the fastest reaction's top, from the reactants, in eV", "methods_and_checks": ["Each member is the first loss from one small, full layer, of a molecule from its better-held half (or of the nearest pairs, for a disulfide). A molecule's going back as it came is left out of the losses by heat. Which sorts were searched depends on what lies near those molecules, such as a proton of the face's, so a difference between members may be their packings' doing. A lower path, or another reaction altogether, may exist. Plane-wave PAW DFT on slabs in the DFT code. Learned potentials proposed the structures, r²SCAN+rVV10 converged them, and any other method is a single point on those. Energies have no zero-point terms. The fastest of the searched reactions is taken for each member, by transition-state theory at 250 °C and 10 Pa, so its sort can change along the series. No rate can exceed the gas's collisions with a site. A star marks what is bound to the surface, and an amorphous face is one small patch, whose sites may not be typical. A product can fall back until its by-product leaves, or until a further step uses it up, which is assumed to take a second. An H atom that splits off an arriving molecule on a metal is assumed not to return. This method's transition states missed our check against measurements: r²SCAN+rVV10 put 18 of 19, mostly of small molecules on silicon and metals, lower against the gas than experiments do, and was off by 0.38 eV on average (76% of their mean size, or 3.7 decades in a rate at 250 °C), and rev-vdW-DF2 by 0.30 eV (59%). A second check judged r²SCAN+rVV10's mean errors by pass marks that we fixed beforehand. Its measurements are mostly of small molecules, and its desorptions mostly of weakly bound ones, near 200 K. The 55 free-energy barriers to desorption from metals were 22% off, mostly too high, which passes, but is no better than guessing one value for all (rev-vdW-DF2 was 30% off, mostly too low, and misses). Without Au and Ag r²SCAN+rVV10's error is 32%, which would miss. The 31 on bare oxides and graphite were 18% off, which passes (rev-vdW-DF2 was 29% off, and misses). The 20 prefactors of desorption were 1.5 decades off, mostly too high, which only just passes, but is no better than guessing one value for all. The 16 free-energy barriers to a first reaction on metals were 26% off, mostly too low, which misses (rev-vdW-DF2 was 26% off, mostly too low, and misses). The 14 free-energy barriers to a layer's decomposition on metals were 51% off, mostly too high, which misses, and is no better than guessing one value for all (rev-vdW-DF2 was 50% off, and misses). The worst was four times too high, in a perfect layer that left its fragments no free site, and 3 more layers gave no value. The 10 chances that a precursor reacts at a collision were 4.2 decades off, too high in 8, which misses, and is no better than guessing one value for all (rev-vdW-DF2 was 4.0 decades off, too high in 8, and misses). About half of those references are our estimates from the dose that saturates a face, whereas the calculation is for its best site. The 12 chances that H₂ or CH₄ reacts at a collision with a metal were 1.6 decades off, too high in 12, which passes (rev-vdW-DF2 was 1.0 decades off, too high in 10, and passes). The 43 full layers' densities were 27% off, which misses. On metals the outcome was right for 42 of 43 molecules that react on heating, and 18 of 27 that leave whole, which misses. Another 5 of its slowest cases hadn't ended. No rate was checked for a precursor of Mo, Ru or Hf, on a native oxide, or for any precursor on a layer. These are calculated steps on ideal slabs, and no forecast of whether or where a film grows, even where the methods agree. A rule that we built on such steps called 22 of 50 published cases of selective deposition rightly (44%), where always saying “no selectivity” gets 25."], "members": [{"member": "amorphous Al₂O₃ with 7.2 OH per nm²", "note": "C₆H₅S* + H* → PhSH. In r²SCAN+rVV10 its products lie 0.35 eV above that top, which can matter more to its rate. The layer is crowded, in that its weakest molecule gains 0.5 eV less than a lone one in r²SCAN+rVV10. Any one molecule's loss can relieve that, so a fast loss may only thin the layer.", "r²SCAN+rVV10": 0.3, "rev-vdW-DF2": 0.26, "optB88-vdW": 0.25, "HSE06-D3(BJ)": 0.39, "ωB97M-V": 0.44}, {"member": "amorphous HfO₂ with 6.7 OH per nm²", "note": "C₆H₅S* + H* → PhSH. In r²SCAN+rVV10 its products lie 0.92 eV above that top, which can matter more to its rate. The layer is crowded, in that its weakest molecule gains 0.7 eV less than a lone one in r²SCAN+rVV10. Any one molecule's loss can relieve that, so a fast loss may only thin the layer.", "r²SCAN+rVV10": 0.54, "rev-vdW-DF2": 0.46, "optB88-vdW": 0.5, "HSE06-D3(BJ)": 0.64, "ωB97M-V": 0.77}, {"member": "amorphous Si₃N₄ with 4.3 NH₂ and 4.3 NH per nm²", "note": "C₆H₅S* + H* → PhSH. Its top is no saddle, but a structure on the way that stands in for one, so it's rough. In r²SCAN+rVV10 its products lie 0.92 eV above that top, which can matter more to its rate. The layer is crowded, in that its weakest molecule gains 0.4 eV less than a lone one in r²SCAN+rVV10. Any one molecule's loss can relieve that, so a fast loss may only thin the layer.", "r²SCAN+rVV10": 2.9, "rev-vdW-DF2": 2.68, "optB88-vdW": 2.68, "HSE06-D3(BJ)": 3.06, "ωB97M-V": 2.97}, {"member": "bare Cu(111)", "note": "2 C₆H₅S* → (C₆H₅S)₂. Its top is no saddle, but a structure on the way that stands in for one, so it's rough. In r²SCAN+rVV10 its products lie 0.67 eV above that top, which can matter more to its rate. Its cell is the wider one. The layer is crowded, in that its weakest molecule gains 0.5 eV less than a lone one in r²SCAN+rVV10. Any one molecule's loss can relieve that, so a fast loss may only thin the layer.", "r²SCAN+rVV10": 1.97, "rev-vdW-DF2": 1.6, "optB88-vdW": 1.56}], "agreement": {"margin": 0.03, "all methods": {"on_each_member's_sign": {"agree": 4, "disagree": 0}, "on_each_pair's_order": {"agree": 6, "disagree": 0}}, "rev-vdW-DF2 against r²SCAN+rVV10": {"on_each_member's_sign": {"agree": 4, "disagree": 0}, "on_each_pair's_order": {"agree": 6, "disagree": 0}, "mean_difference": -0.177, "mean_absolute_difference_as_percent_of_the_mean_size": 12.4, "mean_absolute_difference_in_changes_between_members_as_percent_of_their_mean_size": 12.2}, "optB88-vdW against r²SCAN+rVV10": {"on_each_member's_sign": {"agree": 4, "disagree": 0}, "on_each_pair's_order": {"agree": 6, "disagree": 0}, "mean_difference": -0.18, "mean_absolute_difference_as_percent_of_the_mean_size": 12.6, "mean_absolute_difference_in_changes_between_members_as_percent_of_their_mean_size": 13.9}, "HSE06-D3(BJ) against r²SCAN+rVV10": {"on_each_member's_sign": {"agree": 3, "disagree": 0}, "on_each_pair's_order": {"agree": 3, "disagree": 0}, "mean_difference": 0.117, "mean_absolute_difference_as_percent_of_the_mean_size": 9.4, "mean_absolute_difference_in_changes_between_members_as_percent_of_their_mean_size": 2.7}, "ωB97M-V against r²SCAN+rVV10": {"on_each_member's_sign": {"agree": 3, "disagree": 0}, "on_each_pair's_order": {"agree": 3, "disagree": 0}, "mean_difference": 0.147, "mean_absolute_difference_as_percent_of_the_mean_size": 11.8, "mean_absolute_difference_in_changes_between_members_as_percent_of_their_mean_size": 6.2}}}, {"quantity": "the fastest reaction's effective free-energy barrier G at 250 °C, in eV, such that its rate for a site is (kT/h) exp(−G/kT)", "methods_and_checks": ["Each member is the first loss from one small, full layer, of a molecule from its better-held half (or of the nearest pairs, for a disulfide). A molecule's going back as it came is left out of the losses by heat. Which sorts were searched depends on what lies near those molecules, such as a proton of the face's, so a difference between members may be their packings' doing. A lower path, or another reaction altogether, may exist. Plane-wave PAW DFT on slabs in the DFT code. Learned potentials proposed the structures, r²SCAN+rVV10 converged them, and any other method is a single point on those. Energies have no zero-point terms. The fastest of the searched reactions is taken for each member, by transition-state theory at 250 °C and 10 Pa, so its sort can change along the series. No rate can exceed the gas's collisions with a site. A star marks what is bound to the surface, and an amorphous face is one small patch, whose sites may not be typical. A product can fall back until its by-product leaves, or until a further step uses it up, which is assumed to take a second. An H atom that splits off an arriving molecule on a metal is assumed not to return. This method's transition states missed our check against measurements: r²SCAN+rVV10 put 18 of 19, mostly of small molecules on silicon and metals, lower against the gas than experiments do, and was off by 0.38 eV on average (76% of their mean size, or 3.7 decades in a rate at 250 °C), and rev-vdW-DF2 by 0.30 eV (59%). A second check judged r²SCAN+rVV10's mean errors by pass marks that we fixed beforehand. Its measurements are mostly of small molecules, and its desorptions mostly of weakly bound ones, near 200 K. The 55 free-energy barriers to desorption from metals were 22% off, mostly too high, which passes, but is no better than guessing one value for all (rev-vdW-DF2 was 30% off, mostly too low, and misses). Without Au and Ag r²SCAN+rVV10's error is 32%, which would miss. The 31 on bare oxides and graphite were 18% off, which passes (rev-vdW-DF2 was 29% off, and misses). The 20 prefactors of desorption were 1.5 decades off, mostly too high, which only just passes, but is no better than guessing one value for all. The 16 free-energy barriers to a first reaction on metals were 26% off, mostly too low, which misses (rev-vdW-DF2 was 26% off, mostly too low, and misses). The 14 free-energy barriers to a layer's decomposition on metals were 51% off, mostly too high, which misses, and is no better than guessing one value for all (rev-vdW-DF2 was 50% off, and misses). The worst was four times too high, in a perfect layer that left its fragments no free site, and 3 more layers gave no value. The 10 chances that a precursor reacts at a collision were 4.2 decades off, too high in 8, which misses, and is no better than guessing one value for all (rev-vdW-DF2 was 4.0 decades off, too high in 8, and misses). About half of those references are our estimates from the dose that saturates a face, whereas the calculation is for its best site. The 12 chances that H₂ or CH₄ reacts at a collision with a metal were 1.6 decades off, too high in 12, which passes (rev-vdW-DF2 was 1.0 decades off, too high in 10, and passes). The 43 full layers' densities were 27% off, which misses. On metals the outcome was right for 42 of 43 molecules that react on heating, and 18 of 27 that leave whole, which misses. Another 5 of its slowest cases hadn't ended. No rate was checked for a precursor of Mo, Ru or Hf, on a native oxide, or for any precursor on a layer. These are calculated steps on ideal slabs, and no forecast of whether or where a film grows, even where the methods agree. A rule that we built on such steps called 22 of 50 published cases of selective deposition rightly (44%), where always saying “no selectivity” gets 25."], "members": [{"member": "amorphous Al₂O₃ with 7.2 OH per nm²", "note": "C₆H₅S* + H* → PhSH. In r²SCAN+rVV10 its products lie 0.35 eV above that top, which can matter more to its rate. In r²SCAN+rVV10 that rate is 10^10.6 s⁻¹. The layer is crowded, in that its weakest molecule gains 0.5 eV less than a lone one in r²SCAN+rVV10. Any one molecule's loss can relieve that, so a fast loss may only thin the layer.", "r²SCAN+rVV10": 0.25, "rev-vdW-DF2": 0.18, "optB88-vdW": 0.37, "HSE06-D3(BJ)": 0.35, "ωB97M-V": 0.34}, {"member": "amorphous HfO₂ with 6.7 OH per nm²", "note": "C₆H₅S* + H* → PhSH. In r²SCAN+rVV10 its products lie 0.92 eV above that top, which can matter more to its rate. In r²SCAN+rVV10 that rate is 10^5.8 s⁻¹. The layer is crowded, in that its weakest molecule gains 0.7 eV less than a lone one in r²SCAN+rVV10. Any one molecule's loss can relieve that, so a fast loss may only thin the layer.", "r²SCAN+rVV10": 0.75, "rev-vdW-DF2": 0.53, "optB88-vdW": 0.78, "HSE06-D3(BJ)": 0.97, "ωB97M-V": 0.98}, {"member": "amorphous Si₃N₄ with 4.3 NH₂ and 4.3 NH per nm²", "note": "C₆H₅S* + H* → PhSH. Its top is no saddle, but a structure on the way that stands in for one, so it's rough. In r²SCAN+rVV10 its products lie 0.92 eV above that top, which can matter more to its rate. In r²SCAN+rVV10 that rate is 10^-16.5 s⁻¹. The layer is crowded, in that its weakest molecule gains 0.4 eV less than a lone one in r²SCAN+rVV10. Any one molecule's loss can relieve that, so a fast loss may only thin the layer.", "r²SCAN+rVV10": 3.07, "rev-vdW-DF2": 2.81, "optB88-vdW": 3.05, "HSE06-D3(BJ)": 3.34, "ωB97M-V": 3.2}, {"member": "bare Cu(111)", "note": "2 C₆H₅S* → (C₆H₅S)₂. Its top is no saddle, but a structure on the way that stands in for one, so it's rough. In r²SCAN+rVV10 its products lie 0.67 eV above that top, which can matter more to its rate. In r²SCAN+rVV10 that rate is 10^-6.0 s⁻¹. Its cell is the wider one. The layer is crowded, in that its weakest molecule gains 0.5 eV less than a lone one in r²SCAN+rVV10. Any one molecule's loss can relieve that, so a fast loss may only thin the layer.", "r²SCAN+rVV10": 1.97, "rev-vdW-DF2": 1.6, "optB88-vdW": 1.56}], "agreement": {"margin": 0.05, "all methods": {"on_each_member's_sign": {"agree": 4, "disagree": 0}, "on_each_pair's_order": {"agree": 6, "disagree": 0}}, "rev-vdW-DF2 against r²SCAN+rVV10": {"on_each_member's_sign": {"agree": 4, "disagree": 0}, "on_each_pair's_order": {"agree": 6, "disagree": 0}, "mean_difference": -0.23, "mean_absolute_difference_as_percent_of_the_mean_size": 15.2, "mean_absolute_difference_in_changes_between_members_as_percent_of_their_mean_size": 9.7}, "optB88-vdW against r²SCAN+rVV10": {"on_each_member's_sign": {"agree": 4, "disagree": 0}, "on_each_pair's_order": {"agree": 6, "disagree": 0}, "mean_difference": -0.07, "mean_absolute_difference_as_percent_of_the_mean_size": 9.6, "mean_absolute_difference_in_changes_between_members_as_percent_of_their_mean_size": 16.9}, "HSE06-D3(BJ) against r²SCAN+rVV10": {"on_each_member's_sign": {"agree": 3, "disagree": 0}, "on_each_pair's_order": {"agree": 3, "disagree": 0}, "mean_difference": 0.197, "mean_absolute_difference_as_percent_of_the_mean_size": 14.5, "mean_absolute_difference_in_changes_between_members_as_percent_of_their_mean_size": 6.0}, "ωB97M-V against r²SCAN+rVV10": {"on_each_member's_sign": {"agree": 3, "disagree": 0}, "on_each_pair's_order": {"agree": 3, "disagree": 0}, "mean_difference": 0.15, "mean_absolute_difference_as_percent_of_the_mean_size": 11.1, "mean_absolute_difference_in_changes_between_members_as_percent_of_their_mean_size": 5.0}}}]}